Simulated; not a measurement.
{"formula": "NiPS4", "space_group": "P-1", "property": "lattice thermal conductivity", "of": {"temperature_K": 600}, "method": {"name": "the phonons' Boltzmann equation with three-phonon, four-phonon and isotope scattering but none by spins, and wave-like tunnelling between branches, on forces from r²SCAN+rVV10", "program": "The DFT code, phono3py 4.13 and FourPhonon 1.3, with our own scripts for the force constants", "known_error": "Our test against measurement left out runs that failed such a check."}, "notes": ["The crystal is taken as perfectly ordered, and any mixing of its elements on one kind of site, as in a solid solution, would usually lower the conductivity, and greatly if their masses differ widely.", "The forces are those of the antiferromagnetic state that was calculated, at 0 K. Heat that the spins carry is left out, and so is their scattering of phonons. That scattering would lower the lattice's part, above all where the spins are disordered. In our test at 300 K, MnF₂, MnO and MnTe, and NiO and Fe₂O₃ with a U, came out at 0.7 to 1.4 times their measured conductivities, but Cr₂O₃ at 3.4 times.", "An element's sites are numbered in the order in which the structure lists them.", "Wavevectors q are in the reciprocal axes of the conventional cell.", "The remaining notes are on the crystal's structure and ground state.", "r²SCAN's large moments can open a gap in a chalcogenide or pnictide of Fe, Co or Ni that is really a metal, as FeSe is, though a real gap may also be over twice as wide.", "r²SCAN+rVV10 can choose the wrong magnetic order, or give one to a crystal that really has none."], "caution": "Some of these results are doubtful; see the notes after them.", "structure": {"cell": {"a": 5.704, "b": 6.808, "c": 7.842, "alpha": 77.55, "beta": 84.3, "gamma": 77.12}, "sites": [["Ni", "1a", 0, 0, 0], ["Ni", "1h", 0.5, 0.5, 0.5], ["P", "2i", 0.2427, 0.7603, 0.7414], ["S", "2i", 0.0698, 0.2481, 0.1064], ["S", "2i", 0.2142, 0.782, 0.482], ["S", "2i", 0.3251, 1.0005, 0.8202], ["S", "2i", 0.4974, 0.4905, 0.7782]], "relaxed_in": "r²SCAN+rVV10", "starting_structure": "a calculated one from the Alexandria database"}, "values": {"conductivity_W_per_m_K": null}, "ground_state": {"method": "r²SCAN+rVV10", "program": "dft", "energy_above_hull_meV_per_atom": 115, "magnetic_order": "antiferromagnetic"}, "notes_on_the_results": {"notes": ["The conductivity isn't settled, since the fitted force constants miss the cubic forces by 26.5%, where the limit is 25%. That is a failure of the fit, which in a magnet or a metal can come of the electrons changing their state as the atoms move.", "Its phonons' widths are on average 19.8% of their frequencies, counting none as over 100%, where we trust this perturbation theory only up to 8%. Without four-phonon scattering, whose calculated rates are unsure once they are so high, the mean width would be 5.1%. Much of the heat would pass by tunnelling between modes, which this method overestimates in a crystal of weakly bound layers, chains or molecules. The solution itself came to 0.80 W/(m K), as a mean over directions. That and the figures below may be far off, and count as no values. In our tests, crystals that were too anharmonic mostly came out at 0.4 to 0.9 times their measured conductivities, but CuI at 4 times. The force constants were fitted to the forces in 70 randomly displaced supercells, with Born charges found by perturbation theory with PBEsol+U, on the crystal as relaxed in that, with a U of 6.2 eV on Ni.", "By direction, the solution came to 0.39 W/(m K) along a, 0.88 along b and 1.18 along c, and its principal values are 0.24, 0.25 and 1.91. The lowest lies 42° from the normal to a and b. The lowest isn't settled, since much of it is tunnelling between modes, which this method overestimates across weakly bound layers or chains. The middle principal value, 0.25, may be too high, since 78% of it is tunnelling between modes, which this method overestimates across weakly bound chains or molecules.", "The heat capacity is 1.64 MJ/(m³ K). In displacements as large as classical thermal motion's, the cubic forces are 25% of the harmonic ones. The strongest bonds set that figure, which says little of a loosely held atom. Over all the modes, most of which carry little heat, the phonons' widths are on average 19.8% of their frequencies, and would be 5.1% without four-phonon scattering. Four-phonon collisions make 46% of the scattering of those that carry the heat.", "Half of the heat is carried by phonons below 124 cm⁻¹, and nine tenths below 239, in a spectrum that reaches 628 and whose widest gap runs from 434 to 511. Half is carried by free paths of over 2.3 nm, in modes that hold 2.8% of the heat capacity. Half is carried by phonons that are faster than 3.6 km/s, and half by those that live longer than 0.62 ps. These medians follow whichever modes still carry the heat, so more scattering can raise them.", "By frequency, in steps of 25 cm⁻¹ from zero, the shares of the heat are 12, 12, 5, 14, 8, 13, 15, 1, 4 and 12%, with 5% above 250. By branch, counted from the lowest at each wavevector, the first 6 carry 4, 8, 11, 2, 1 and 1%, and the other 30 together 74%.", "These are the 8 modes with the largest shares of the heat on this mesh of 693 wavevectors, each with its number of equivalent wavevectors, its frequency, speed and lifetime, and their joint share: branch 3 at q = (0, 1/9, 0), ×2, 25 cm⁻¹, 7.3 km/s, 3.9 ps, 3.5%; branch 2 at q = (1/11, 0, 1/7), ×2, 15 cm⁻¹, 4.8 km/s, 5.6 ps, 2.0%; branch 3 at q = (1/11, 0, 0), ×2, 22 cm⁻¹, 7.2 km/s, 2.4 ps, 2.0%; branch 3 at q = (0, 0, 1/7), ×2, 32 cm⁻¹, 7.1 km/s, 0.85 ps, 0.8%; branch 2 at q = (1/11, 0, 0), ×2, 12 cm⁻¹, 2.2 km/s, 8.8 ps, 0.7%; branch 3 at q = (1/11, 2/9, 0), ×2, 31 cm⁻¹, 5.8 km/s, 1.5 ps, 0.6%; branch 2 at q = (2/11, 1/9, 0), ×2, 21 cm⁻¹, 4.8 km/s, 2.2 ps, 0.6%; branch 2 at q = (1/11, −1/9, 1/7), ×2, 19 cm⁻¹, 3.8 km/s, 2.5 ps, 0.4%. The modes nearest Γ also stand for the longer waves that the mesh misses, so their shares, and those of the lowest frequencies, depend on the mesh. The four-phonon rates are sampled at random, so the lifetime and share of a mode that is scattered mostly that way can be far off.", "It would be 78% higher without four-phonon scattering, the same with one isotope of each element, and 1% lower by relaxation times, which treat every collision as resisting the flow. Tunnelling between modes gives 46% of it, or 0.37 W/(m K), which is left out of the shares of the heat above. Our own correction for the longest sound waves, which phono3py's mesh samples poorly, gives 3% of the conductivity. In grains of 100 nm, whose walls scatter every phonon, it is 0.78 W/(m K), or 98% as much. That includes 0.37 W/(m K) of tunnelling, which was calculated again with the walls' scattering added to the modes' widths. Of the heat in those grains, tunnelling aside, half is carried below 129 cm⁻¹ and nine tenths below 240, and the lowest three branches carry 21%. Tunnelling isn't calculated again for the mean values without four-phonon scattering and with one isotope of each element, but is held at 0.37 W/(m K).", "By the fitted force constants, the lowest optical mode at Γ is 42 cm⁻¹, with 83% of its kinetic energy on S (53% on S2 and 12% on S4) and 17% on P; and the lowest mode of the waves that double the cell, at q = (0, 1/2, 0), is 20 cm⁻¹, moving the atoms mostly along a, with 65% of its kinetic energy on S (22% on S3 and 18% on S1), 19% on Ni (19% on Ni1) and 16% on P. Under 40 cm⁻¹ the fit can be off by tens of cm⁻¹, and can hide a weak instability. A mode can be low because its atoms are heavy, so these shares needn't show which atom is held most loosely.", "At 600 K its phonons are strongly damped. Heat then also shifts their frequencies, which is left out, and can change the value by a third or more.", "A separate calculation of its harmonic spectrum, by frozen waves, found no imaginary mode at its own wavevectors."]}, "run_times": {"this_property": ["Drawing of randomly displaced supercells: 2 s on 4 vCPUs (AMD EPYC).", "r²SCAN+rVV10 single point, 74 runs (spin-polarised): from 69 s (72 atoms, 18 k-points) to 9.7 min (120 atoms, 16 k-points) on 16 vCPUs (AMD EPYC), summing to 5.2 h.", "PBEsol+U single point, 5 runs (24 atoms, spin-polarised): from 9 s (18 k-points) to 24 s (96 k-points) on 16 vCPUs (AMD EPYC), summing to 71 s.", "PBEsol+U single point, 4 runs (24 atoms, 12 k-points, spin-polarised, light settings): 16 to 46 s each on 4 vCPUs (AMD EPYC), summing to 95 s.", "PBEsol+U search for the lowest filling of the orbitals, 2 runs (24 atoms, 6 k-points, spin-polarised, light settings): 36 s to 4.2 min each on 4 vCPUs (AMD EPYC).", "PBEsol+U relaxation, 2 runs (24 atoms, spin-polarised): 37 s (75 k-points, 2 steps) and 83 s (40 k-points, 10 steps) on 16 vCPUs (AMD EPYC).", "PBEsol+U single point with band energies, 3 runs (24 atoms, 75 k-points, spin-polarised): from 24 s (bands at 15 k-points) to 47 s (bands at 146 k-points) on 16 vCPUs (AMD EPYC), summing to 99 s.", "PBEsol+U DFPT permittivity and Born charges with their ground state (24 atoms, 40 k-points, further k-points of its own for the field's response, spin-polarised): 10 min on 16 vCPUs (AMD EPYC).", "phono3py and FourPhonon, phonon Boltzmann transport with three-phonon scattering and randomly sampled four-phonon processes, after a fit of force constants to given forces (12 atoms, 693 three-phonon q-points): 7.3 min on 16 vCPUs (AMD EPYC).", "Together these used 89 vCPU-hours."]}}